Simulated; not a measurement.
{"formula": "Fe2CoAl", "space_group": "Immm", "property": "Bader charges", "method": {"name": "r²SCAN, with Bader's analysis of the density", "program": "our DFT code", "known_error": "In our tests on over 100 crystals, our DFT code's and VASP's mean charges of an element differed by 0.01 e in the median, and by about 0.3 e at most, in perchlorates, where our DFT code's match a calculation with all the electrons."}, "notes": ["A Bader charge is not an oxidation state: in a salt it's usually smaller, and in an alloy it also counts how the atoms share the space.", "Our own script averages the atoms' charges, and gives any maximum of the density on a bond between two like atoms of a non-metal or metalloid to those atoms.", "Electrons between the atoms, as in an electride, count as an atom's unless the density has a maximum there.", "The remaining notes are on the crystal's structure and ground state.", "r²SCAN puts the magnetic metals Cr, Fe and Co too low in energy beside many of their compounds, so one that has been made can seem unstable, most of all where that element is among its competing phases.", "r²SCAN can give a metal moments that are too large, or that the real one lacks, and can choose the wrong order."], "values": {"mean_charges_e": {"Fe": -0.22, "Co": -1.17, "Al": 1.61}, "mean_basin_volumes_Å3": {"Fe": 12.7, "Co": 15.3, "Al": 6.8}}, "structure": {"cell": {"a": 2.912, "b": 3.996, "c": 8.152}, "sites": [["Fe", "4i", 0, 0, 0.2376], ["Co", "2b", 0, 0.5, 0.5], ["Al", "2d", 0.5, 0, 0.5]], "relaxed_in": "r²SCAN", "starting_structure": "a calculated one from the Alexandria database"}, "ground_state": {"method": "r²SCAN", "program": "our DFT code", "energy_above_hull_meV_per_atom": 51, "magnetic_order": "ferromagnetic"}, "run_times": {"this_property": ["Our DFT code, r²SCAN single point with Bader charges (4 atoms, 4,320 k-points, spin-polarised): 36 s on 16 vCPUs (AMD EPYC)."]}}